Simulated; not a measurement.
{"material": "WNi₄ on AlN(000-1)", "family": "contacts to nitride semiconductors", "design": {"semiconductor": "AlN", "face": "(000-1)", "contact": "WNi4"}, "name": "WNi₄ on AlN(000-1)", "semiconductor": "AlN", "semiconductor_face": "(000-1)", "contact": "WNi4", "contact_structure": "relaxed from COD 1523560", "contact_space_group": "I4/m", "spin": "none, so any magnetic order is left out", "terminating_element": null, "segregated_element": null, "method": "Periodic cells of alternating semiconductor and contact, each with two interfaces and its own orientation of the contact, which takes the strain. The learned potential PET-MAD chose each cell's endings and arrangement. Our DFT code then relaxed all but the semiconductor's middle in r²SCAN (PAW, 480 eV). A barrier joins r²SCAN's Fermi level to the bulk's HSE06 band edges through the electrostatic potential in that middle, with spin–orbit coupling in the valence edge. It is the named face's, and the interface energy is the mean of that face's and the opposite one's. The interface energy is against the bulk semiconductor and the strained contact, whose strain energy is the learned potential's, at the chemical potentials given, which are in the middle of any range that is left free, and against the pure element for any added atoms. That with no reservoir has each cell at the potentials that favour it least, of those that the two crystals allow. A relaxation has settled once its forces are under 0.12 eV/Å and the next step promises under 0.03 eV, or once they are under 0.35 eV/Å and two steps have gained under 0.03 eV.", "check_against_measurements": {"summary": "This method failed its comparison with measurements on such contacts. Against published electron barriers of 13 contacts on GaN and AlN, it was 1.16 eV off (root mean square), though studies of n-type and p-type layers differ by more than that among themselves. Within one study, the difference between two contacts was 1.00 eV off, which is worse than the 0.42 eV of predicting none. AlGaN₂, BN, most compounds and interface energies are unchecked. That comparison came before the search was made to favour stoichiometric faces, and a rerun of most of its cases was still worse than predicting none. The calculated gaps of GaN and AlN are 3.15 and 5.61 eV, against a measured 3.43 (Liu et al., MRS Proceedings) and 6.02 (Physical Review B 82, 075208, 2010). So these values are this method's, and aren't known to be a real contact's.", "properties": {}}, "notes": ["on this polar face the barrier is rough, as the potential's slope in the semiconductor's middle is followed in a straight line to the face", "every interface is clean and at 0 K; the search lets the outer 3 to 4 Å of each crystal mix, which for a reactive metal can take up most or all of the contact, as that may be only 11 Å thick", "the search is short and can miss the lowest arrangement, and the barriers have no image lowering or band bending", "the k-mesh is shifted to leave out the zone's centre, so states at a band's very edge aren't sampled; a negative barrier means that the Fermi level lies in the band, and its size is rough", "VASP supplied the band edges' small steps from the k-mesh to the true extrema, and the spin–orbit shift", "in choosing the cells, any more or less N than a stoichiometric face has was priced at whichever end of the semiconductor's range of chemical potentials favours it least", "the search could add or remove outer atoms, so the element that meets the contact needn't be the one that usually ends this face"], "electron_barrier_eV": 2.92, "hole_barrier_eV": 2.69, "hse06_band_gap_eV": 5.61, "interface_energy_J_per_m2": 2.68, "interface_energy_with_no_reservoir_J_per_m2": 2.69, "values_are": "means over the cells", "cells_without_a_result": 0, "barrier_standard_error_eV": 0.19, "barrier_standard_error_is": "from the 0.27 eV by which such a contact's cells usually scatter", "chemical_potentials_against_the_elements_eV": {"Al": -1.63, "N": -1.63, "W": -0.15, "Ni": -0.04}, "cells": [{"contact_face": "(101)", "contact_strains_percent": [6.2, -6.8], "area_angstrom2": 75.2, "formula": "Al81N81Ni69W16", "electron_barrier_eV": 2.98, "hole_barrier_eV": 2.63, "interface_energy_J_per_m2": 2.71, "rough_electron_barrier_at_the_opposite_face_eV": 2.71, "k_mesh": [4, 4, 1], "largest_force_eV_per_angstrom": 0.051, "relaxation_settled": true, "thickest_mixed_layer_angstrom": 0.0, "contact_atoms": 85, "contact_atoms_over_3.6_angstrom_from_the_semiconductors": 55, "structure_from_the_learned_potential": {"lattice_angstrom": [[6.212, 5.38, 0.0], [-4.659, 8.069, 0.0], [-3.626, -0.518, 35.819]], "species": ["Ni", "Ni", "Ni", "Ni", "W", "W", "W", "W", "Ni", "Ni", "Ni", "Ni", "Ni", "Ni", "Ni", "Ni", "Ni", "Ni", "Ni", "Ni", "Ni", "Ni", "Ni", "Al", "Al", "Al", "Al", "Al", "Al", "Al", "Al", "Al", "N", "N", "N", "N", "N", "N", "N", "N", "N", "Al", "Al", "Al", "Al", "Al", "Al", "Al", "Al", "Al", "N", "N", "N", "N", "N", "N", "N", "N", "N", "Al", "Al", "Al", "Al", "Al", "Al", "Al", "Al", "Al", "N", "N", "N", "N", "N", "N", "N", "N", "N", "Al", "Al", "Al", "Al", "Al", "Al", "Al", "Al", "Al", "N", "N", "N", "N", "N", "N", "N", "N", "N", "Al", "Al", "Al", "Al", "Al", "Al", "Al", "Al", "Al", "N", "N", "N", "N", "N", "N", "N", "N", "N", "Al", "Al", "Al", "Al", "Al", "Al", "Al", "Al", "Al", "N", "N", "N", "N", "N", "N", "N", "N", "N", "Al", "Al", "Al", "Al", "Al", "Al", "Al", "Al", "Al", "N", "N", "N", "N", "N", "N", "N", "N", "N", "Al", "Al", "Al", "Al", "Al", "Al", "Al", "Al", "Al", "N", "N", "N", "N", "N", "N", "N", "N", "N", "Al", "Al", "Al", "Al", "Al", "Al", "Al", "Al", "Al", "N", "N", "N", "N", "N", "N", "N", "N", "N", "Ni", "Ni", "Ni", "Ni", "Ni", "Ni", "W", "W", "W", "W", "Ni", "Ni", "Ni", "Ni", "Ni", "Ni", "Ni", "Ni", "Ni", "Ni", "Ni", "Ni", "Ni", "Ni", "Ni", "Ni", "W", "W", "W", "W", "Ni", "Ni", "Ni", "Ni", "Ni", "Ni", "Ni", "Ni", "Ni", "Ni", "Ni", "Ni", "Ni", "Ni", "Ni", "Ni", "W", "W", "W", "W", "Ni", "Ni", "Ni", "Ni", "Ni", "Ni", "Ni", "Ni", "Ni", "Ni", "Ni", "Ni"], "cartesian_positions_angstrom": [[4.139, 6.586, -14.748], [0.864, 4.0, -14.693], [1.724, 10.628, -14.724], [-1.555, 8.092, -14.564], [0.765, 6.453, -14.136], [3.797, 9.155, -14.174], [1.517, 13.092, -14.112], [-1.843, 10.533, -14.095], [0.532, 8.835, -13.534], [-2.656, 6.214, -13.473], [2.856, 5.015, -13.441], [-0.523, 2.394, -13.333], [0.059, 11.372, -12.95], [-0.606, 4.818, -12.832], [3.13, 7.424, -12.672], [-3.404, 8.944, -12.434], [1.401, 3.429, -12.369], [2.304, 9.779, -12.403], [-0.862, 7.162, -12.361], [4.908, 5.799, -12.216], [-1.158, 9.513, -12.066], [1.352, 6.102, -11.88], [1.957, 12.078, -11.846], [4.644, 8.037, -10.463], [1.563, 8.085, -10.4], [3.105, 5.337, -10.351], [0.01, 10.816, -10.345], [-0.081, 5.319, -10.26], [-3.076, 5.366, -10.225], [1.609, 2.641, -10.178], [-1.589, 8.066, -10.154], [0.03, 0.087, -10.118], [1.532, 6.258, -9.736], [0.02, 8.99, -9.722], [-0.025, 3.52, -9.709], [4.623, 6.29, -9.706], [3.129, 8.945, -9.719], [1.571, 11.679, -9.675], [3.134, 3.605, -9.641], [-1.565, 6.266, -9.621], [-3.09, 8.974, -9.512], [1.547, 6.272, -7.795], [0.012, 8.977, -7.771], [-0.012, 3.568, -7.766], [3.111, 8.951, -7.78], [4.636, 6.289, -7.756], [3.116, 3.599, -7.736], [1.554, 11.655, -7.736], [-1.55, 6.27, -7.708], [-3.099, 8.974, -7.639], [1.554, 8.061, -7.21], [0.008, 5.365, -7.195], [3.096, 5.393, -7.184], [0.006, 10.759, -7.176], [3.101, 10.747, -7.183], [4.654, 8.068, -7.178], [6.19, 5.38, -7.172], [-1.529, 8.067, -7.159], [1.554, 2.712, -7.158], [-3.108, 5.371, -5.265], [-1.538, 8.067, -5.251], [0.002, 10.757, -5.263], [-1.555, 2.691, -5.266], [0.007, 5.374, -5.273], [1.554, 8.065, -5.282], [-0.011, -0.002, -5.255], [1.553, 2.704, -5.253], [3.102, 5.386, -5.269], [1.554, 11.654, -4.687], [-3.106, 8.966, -4.698], [3.11, 3.591, -4.687], [3.102, 8.961, -4.689], [-1.552, 6.269, -4.694], [0.008, 8.966, -4.685], [4.654, 6.278, -4.684], [-0.005, 3.587, -4.683], [1.55, 6.277, -4.69], [1.553, 11.656, -2.781], [-3.106, 8.966, -2.781], [3.106, 3.586, -2.781], [3.106, 8.966, -2.781], [-1.553, 6.276, -2.781], [0.0, 8.966, -2.781], [4.659, 6.276, -2.781], [0.0, 3.586, -2.781], [1.553, 6.276, -2.781], [-3.106, 5.38, -2.193], [-1.553, 8.069, -2.193], [0.0, 10.759, -2.193], [-1.553, 2.69, -2.193], [0.0, 5.38, -2.193], [1.553, 8.069, -2.193], [0.0, 0.0, -2.193], [1.553, 2.69, -2.193], [3.106, 5.38, -2.193], [-3.106, 5.38, -0.294], [-1.553, 8.069, -0.294], [0.0, 10.759, -0.294], [-1.553, 2.69, -0.294], [0.0, 5.38, -0.294], [1.553, 8.069, -0.294], [0.0, 0.0, -0.294], [1.553, 2.69, -0.294], [3.106, 5.38, -0.294], [1.553, 11.656, 0.294], [-3.106, 8.966, 0.294], [3.106, 3.586, 0.294], [3.106, 8.966, 0.294], [-1.553, 6.276, 0.294], [0.0, 8.966, 0.294], [4.659, 6.276, 0.294], [0.0, 3.586, 0.294], [1.553, 6.276, 0.294], [1.553, 11.656, 2.193], [-3.106, 8.966, 2.193], [3.106, 3.586, 2.193], [3.106, 8.966, 2.193], [-1.553, 6.276, 2.193], [0.0, 8.966, 2.193], [4.659, 6.276, 2.193], [0.0, 3.586, 2.193], [1.553, 6.276, 2.193], [-3.106, 5.38, 2.781], [-1.553, 8.069, 2.781], [0.0, 10.759, 2.781], [-1.553, 2.69, 2.781], [0.0, 5.38, 2.781], [1.553, 8.069, 2.781], [0.0, 0.0, 2.781], [1.553, 2.69, 2.781], [3.106, 5.38, 2.781], [-3.105, 5.374, 4.684], [-1.548, 8.068, 4.674], [-0.002, 10.758, 4.676], [-1.554, 2.694, 4.677], [0.005, 5.382, 4.671], [1.556, 8.062, 4.675], [0.002, 0.001, 4.682], [1.554, 2.695, 4.678], [3.101, 5.381, 4.678], [1.549, 11.649, 5.26], [-3.094, 8.971, 5.267], [3.104, 3.592, 5.28], [3.099, 8.954, 5.285], [-1.54, 6.272, 5.277], [0.01, 8.958, 5.271], [4.649, 6.28, 5.26], [-0.002, 3.599, 5.283], [1.547, 6.274, 5.312], [0.018, 8.953, 7.156], [-3.094, 8.977, 7.16], [4.651, 6.283, 7.145], [-1.532, 6.272, 7.166], [1.544, 11.648, 7.152], [3.092, 3.593, 7.174], [-0.007, 3.604, 7.174], [3.1, 8.952, 7.182], [1.549, 6.275, 7.218], [-0.005, 0.008, 7.667], [-3.089, 5.38, 7.706], [-1.521, 8.063, 7.756], [-0.024, 10.733, 7.744], [1.53, 2.71, 7.763], [4.666, 8.07, 7.76], [3.107, 5.389, 7.808], [1.544, 8.057, 7.86], [0.005, 5.382, 7.889], [-1.529, 8.089, 9.631], [-4.657, 8.078, 9.536], [3.094, 10.754, 9.574], [-0.04, 10.754, 9.634], [1.529, 2.695, 9.659], [4.645, 8.036, 9.643], [3.168, 5.356, 9.713], [1.584, 8.087, 9.783], [-0.013, 5.38, 9.809], [1.531, 11.661, 9.969], [-3.105, 8.962, 10.043], [3.068, 3.567, 10.204], [4.712, 6.268, 10.214], [3.141, 8.992, 10.151], [-1.607, 6.306, 10.323], [-0.04, 3.569, 10.389], [0.013, 8.999, 10.422], [1.603, 6.245, 10.486], [-2.659, 8.731, 11.827], [1.414, 11.814, 11.796], [-0.1, 7.58, 11.912], [5.593, 6.252, 11.962], [2.712, 3.37, 12.068], [3.457, 9.356, 11.957], [-2.447, 6.426, 12.329], [-0.472, 3.321, 12.384], [2.041, 6.023, 12.524], [-0.042, 9.942, 12.604], [-0.526, 5.598, 13.225], [1.876, 8.324, 13.242], [1.14, 1.907, 13.434], [4.387, 4.586, 13.272], [4.027, 7.085, 13.53], [1.24, 4.211, 13.928], [-1.483, 8.286, 13.863], [1.96, 10.715, 13.791], [-4.166, 7.771, 13.886], [-1.488, 10.773, 14.434], [-2.233, 4.069, 14.249], [0.855, 6.742, 14.637], [-2.426, 6.412, 15.013], [-0.358, 2.621, 15.073], [0.502, 9.218, 15.014], [2.991, 5.28, 15.069], [-2.933, 9.094, 15.702], [-0.464, 5.015, 15.751], [0.476, 11.772, 15.508], [2.822, 7.718, 15.608], [-0.802, 7.593, 16.284], [1.61, 3.508, 16.267], [2.454, 10.18, 16.199], [4.914, 6.12, 16.166], [-0.957, 10.085, 16.793], [1.446, 6.002, 16.871], [-3.971, 7.298, 16.896], [-1.711, 3.354, 16.975], [-2.018, 5.865, 17.521], [0.286, 1.863, 17.554], [1.15, 8.494, 17.371], [3.518, 4.468, 17.382], [-2.243, 8.397, 18.103], [0.141, 4.307, 18.116], [0.898, 11.02, 18.006], [3.269, 6.96, 18.028], [2.229, 2.78, 18.683], [-0.096, 6.808, 18.653], [5.264, 5.491, 18.708], [2.899, 9.558, 18.691], [-0.333, 9.326, 19.223], [1.988, 5.252, 19.232], [-3.587, 6.726, 19.32], [-1.252, 2.661, 19.328], [4.102, 3.721, 19.891], [1.741, 7.789, 19.861], [0.87, 1.114, 19.968], [-1.373, 5.109, 19.906], [-1.654, 7.629, 20.405], [0.649, 3.583, 20.499], [1.423, 10.396, 20.51], [3.616, 6.338, 20.508]]}, "structure_relaxed_in_r2scan": {"lattice_angstrom": [[6.212, 5.38, 0.0], [-4.659, 8.069, 0.0], [-3.64, -0.481, 35.83]], "species": ["Ni", "Ni", "Ni", "Ni", "W", "W", "W", "W", "Ni", "Ni", "Ni", "Ni", "Ni", "Ni", "Ni", "Ni", "Ni", "Ni", "Ni", "Ni", "Ni", "Ni", "Ni", "Al", "Al", "Al", "Al", "Al", "Al", "Al", "Al", "Al", "N", "N", "N", "N", "N", "N", "N", "N", "N", "Al", "Al", "Al", "Al", "Al", "Al", "Al", "Al", "Al", "N", "N", "N", "N", "N", "N", "N", "N", "N", "Al", "Al", "Al", "Al", "Al", "Al", "Al", "Al", "Al", "N", "N", "N", "N", "N", "N", "N", "N", "N", "Al", "Al", "Al", "Al", "Al", "Al", "Al", "Al", "Al", "N", "N", "N", "N", "N", "N", "N", "N", "N", "Al", "Al", "Al", "Al", "Al", "Al", "Al", "Al", "Al", "N", "N", "N", "N", "N", "N", "N", "N", "N", "Al", "Al", "Al", "Al", "Al", "Al", "Al", "Al", "Al", "N", "N", "N", "N", "N", "N", "N", "N", "N", "Al", "Al", "Al", "Al", "Al", "Al", "Al", "Al", "Al", "N", "N", "N", "N", "N", "N", "N", "N", "N", "Al", "Al", "Al", "Al", "Al", "Al", "Al", "Al", "Al", "N", "N", "N", "N", "N", "N", "N", "N", "N", "Al", "Al", "Al", "Al", "Al", "Al", "Al", "Al", "Al", "N", "N", "N", "N", "N", "N", "N", "N", "N", "Ni", "Ni", "Ni", "Ni", "Ni", "Ni", "W", "W", "W", "W", "Ni", "Ni", "Ni", "Ni", "Ni", "Ni", "Ni", "Ni", "Ni", "Ni", "Ni", "Ni", "Ni", "Ni", "Ni", "Ni", "W", "W", "W", "W", "Ni", "Ni", "Ni", "Ni", "Ni", "Ni", "Ni", "Ni", "Ni", "Ni", "Ni", "Ni", "Ni", "Ni", "Ni", "Ni", "W", "W", "W", "W", "Ni", "Ni", "Ni", "Ni", "Ni", "Ni", "Ni", "Ni", "Ni", "Ni", "Ni", "Ni"], "cartesian_positions_angstrom": [[4.175, 6.57, -14.756], [0.953, 3.944, -14.734], [1.735, 10.607, -14.732], [-1.518, 8.025, -14.63], [0.842, 6.416, -14.165], [3.829, 9.112, -14.165], [1.586, 13.048, -14.164], [-1.749, 10.454, -14.162], [0.547, 8.787, -13.586], [-2.601, 6.135, -13.5], [2.883, 5.008, -13.458], [-0.447, 2.369, -13.366], [0.042, 11.385, -12.934], [-0.502, 4.782, -12.882], [3.23, 7.409, -12.617], [-3.347, 8.883, -12.498], [1.513, 3.36, -12.437], [2.26, 9.742, -12.43], [-0.841, 7.133, -12.411], [4.95, 5.759, -12.298], [-1.126, 9.496, -12.1], [1.368, 6.15, -11.892], [1.972, 12.057, -11.902], [4.625, 8.024, -10.426], [1.57, 8.103, -10.394], [3.12, 5.354, -10.36], [0.004, 10.822, -10.358], [-0.078, 5.325, -10.289], [-3.088, 5.362, -10.237], [1.605, 2.643, -10.213], [-1.587, 8.057, -10.205], [0.027, 0.071, -10.155], [1.536, 6.263, -9.733], [0.016, 8.995, -9.714], [-0.033, 3.525, -9.712], [4.635, 6.284, -9.671], [3.128, 8.952, -9.681], [1.567, 11.671, -9.659], [3.126, 3.615, -9.644], [-1.569, 6.258, -9.625], [-3.091, 8.97, -9.534], [1.547, 6.274, -7.812], [0.007, 8.98, -7.791], [-0.015, 3.571, -7.789], [3.109, 8.956, -7.775], [4.64, 6.286, -7.759], [3.111, 3.604, -7.757], [1.552, 11.655, -7.749], [-1.554, 6.271, -7.732], [-3.101, 8.973, -7.674], [1.548, 8.064, -7.2], [0.006, 5.368, -7.192], [3.093, 5.396, -7.174], [0.0, 10.762, -7.171], [3.1, 10.751, -7.168], [4.655, 8.069, -7.166], [6.195, 5.38, -7.161], [-1.533, 8.068, -7.16], [1.551, 2.711, -7.162], [-3.109, 5.375, -5.266], [-1.542, 8.069, -5.261], [-0.001, 10.759, -5.27], [-1.555, 2.692, -5.268], [0.004, 5.376, -5.282], [1.55, 8.067, -5.287], [-0.011, -0.001, -5.26], [1.55, 2.703, -5.264], [3.099, 5.387, -5.274], [1.552, 11.655, -4.68], [-3.106, 8.968, -4.69], [3.107, 3.592, -4.682], [3.101, 8.962, -4.684], [-1.551, 6.272, -4.687], [0.005, 8.968, -4.68], [4.654, 6.279, -4.678], [-0.004, 3.589, -4.678], [1.548, 6.279, -4.684], [1.553, 11.656, -2.781], [-3.106, 8.966, -2.781], [3.106, 3.586, -2.781], [3.106, 8.966, -2.781], [-1.553, 6.276, -2.781], [0.0, 8.966, -2.781], [4.659, 6.276, -2.781], [0.0, 3.586, -2.781], [1.553, 6.276, -2.781], [-3.106, 5.38, -2.193], [-1.553, 8.069, -2.193], [0.0, 10.759, -2.193], [-1.553, 2.69, -2.193], [0.0, 5.38, -2.193], [1.553, 8.069, -2.193], [0.0, 0.0, -2.193], [1.553, 2.69, -2.193], [3.106, 5.38, -2.193], [-3.106, 5.38, -0.294], [-1.553, 8.069, -0.294], [0.0, 10.759, -0.294], [-1.553, 2.69, -0.294], [0.0, 5.38, -0.294], [1.553, 8.069, -0.294], [0.0, 0.0, -0.294], [1.553, 2.69, -0.294], [3.106, 5.38, -0.294], [1.553, 11.656, 0.294], [-3.106, 8.966, 0.294], [3.106, 3.586, 0.294], [3.106, 8.966, 0.294], [-1.553, 6.276, 0.294], [0.0, 8.966, 0.294], [4.659, 6.276, 0.294], [0.0, 3.586, 0.294], [1.553, 6.276, 0.294], [1.553, 11.656, 2.193], [-3.106, 8.966, 2.193], [3.106, 3.586, 2.193], [3.106, 8.966, 2.193], [-1.553, 6.276, 2.193], [0.0, 8.966, 2.193], [4.659, 6.276, 2.193], [0.0, 3.586, 2.193], [1.553, 6.276, 2.193], [-3.106, 5.38, 2.781], [-1.553, 8.069, 2.781], [0.0, 10.759, 2.781], [-1.553, 2.69, 2.781], [0.0, 5.38, 2.781], [1.553, 8.069, 2.781], [0.0, 0.0, 2.781], [1.553, 2.69, 2.781], [3.106, 5.38, 2.781], [-3.108, 5.375, 4.69], [-1.551, 8.068, 4.68], [-0.005, 10.758, 4.68], [-1.559, 2.693, 4.68], [0.001, 5.383, 4.674], [1.553, 8.063, 4.678], [-0.001, 0.0, 4.69], [1.551, 2.694, 4.684], [3.097, 5.381, 4.681], [1.545, 11.648, 5.253], [-3.097, 8.971, 5.265], [3.102, 3.593, 5.275], [3.096, 8.955, 5.276], [-1.543, 6.273, 5.27], [0.007, 8.959, 5.262], [4.644, 6.281, 5.251], [-0.006, 3.599, 5.271], [1.544, 6.275, 5.301], [0.01, 8.952, 7.155], [-3.099, 8.974, 7.172], [4.644, 6.284, 7.144], [-1.533, 6.273, 7.17], [1.535, 11.644, 7.153], [3.087, 3.592, 7.181], [-0.009, 3.606, 7.17], [3.099, 8.955, 7.181], [1.542, 6.274, 7.214], [-0.016, 0.003, 7.645], [-3.095, 5.382, 7.686], [-1.524, 8.062, 7.747], [-0.03, 10.728, 7.737], [1.523, 2.711, 7.749], [4.666, 8.072, 7.741], [3.1, 5.392, 7.793], [1.542, 8.06, 7.836], [0.002, 5.38, 7.87], [-1.531, 8.094, 9.644], [-4.671, 8.072, 9.52], [3.09, 10.765, 9.563], [-0.043, 10.75, 9.645], [1.517, 2.699, 9.658], [4.645, 8.051, 9.637], [3.145, 5.365, 9.71], [1.588, 8.097, 9.768], [-0.022, 5.384, 9.816], [1.525, 11.657, 9.956], [-3.114, 8.959, 9.987], [3.057, 3.57, 10.177], [4.699, 6.279, 10.174], [3.147, 9.006, 10.127], [-1.614, 6.31, 10.277], [-0.044, 3.567, 10.38], [0.012, 8.986, 10.42], [1.59, 6.268, 10.474], [-3.012, 8.571, 11.786], [1.426, 11.903, 11.797], [0.027, 7.573, 11.923], [5.454, 6.256, 11.963], [2.798, 3.383, 12.06], [3.442, 9.356, 11.949], [-2.425, 6.392, 12.292], [-0.462, 3.337, 12.382], [2.09, 6.048, 12.533], [0.026, 9.943, 12.609], [-0.505, 5.61, 13.223], [1.926, 8.349, 13.283], [1.204, 1.935, 13.374], [4.409, 4.574, 13.34], [4.047, 7.104, 13.599], [1.305, 4.219, 13.861], [-1.491, 8.296, 13.735], [1.978, 10.741, 13.775], [-4.176, 7.812, 13.927], [-1.458, 10.759, 14.411], [-2.2, 4.073, 14.256], [0.874, 6.753, 14.603], [-2.377, 6.429, 14.979], [-0.285, 2.598, 15.04], [0.484, 9.244, 15.009], [2.967, 5.311, 15.093], [-2.835, 9.078, 15.678], [-0.407, 5.004, 15.709], [0.456, 11.776, 15.548], [2.788, 7.755, 15.642], [-0.73, 7.576, 16.274], [1.667, 3.5, 16.245], [2.473, 10.208, 16.186], [4.918, 6.137, 16.159], [-0.931, 10.086, 16.822], [1.442, 6.04, 16.877], [-3.942, 7.309, 16.85], [-1.665, 3.338, 16.919], [-1.964, 5.849, 17.477], [0.35, 1.829, 17.499], [1.162, 8.536, 17.389], [3.54, 4.471, 17.394], [-2.215, 8.392, 18.081], [0.16, 4.309, 18.088], [0.942, 11.021, 18.011], [3.287, 6.974, 18.03], [2.228, 2.795, 18.675], [-0.076, 6.825, 18.647], [5.308, 5.479, 18.672], [2.968, 9.542, 18.663], [-0.308, 9.335, 19.252], [2.018, 5.269, 19.225], [-3.505, 6.693, 19.29], [-1.163, 2.628, 19.288], [4.126, 3.707, 19.858], [1.751, 7.826, 19.867], [0.911, 1.089, 19.939], [-1.331, 5.107, 19.89], [-1.62, 7.644, 20.408], [0.67, 3.602, 20.501], [1.49, 10.373, 20.52], [3.644, 6.354, 20.499]]}}, {"contact_face": "(101)", "contact_strains_percent": [6.2, -6.8], "area_angstrom2": 75.2, "formula": "Al81N81Ni66W16", "electron_barrier_eV": 2.86, "hole_barrier_eV": 2.74, "interface_energy_J_per_m2": 2.65, "rough_electron_barrier_at_the_opposite_face_eV": 2.98, "k_mesh": [4, 4, 1], "largest_force_eV_per_angstrom": 0.103, "relaxation_settled": true, "thickest_mixed_layer_angstrom": 0.0, "contact_atoms": 82, "contact_atoms_over_3.6_angstrom_from_the_semiconductors": 55, "structure_from_the_learned_potential": {"lattice_angstrom": [[-7.765, -2.69, 0.0], [4.659, -8.069, 0.0], [-3.911, 1.294, 35.39]], "species": ["Ni", "Ni", "Ni", "Ni", "W", "W", "W", "W", "Ni", "Ni", "Ni", "Ni", "Ni", "Ni", "Ni", "Ni", "Ni", "Ni", "Ni", "Ni", "Ni", "Al", "Al", "Al", "Al", "Al", "Al", "Al", "Al", "Al", "N", "N", "N", "N", "N", "N", "N", "N", "N", "Al", "Al", "Al", "Al", "Al", "Al", "Al", "Al", "Al", "N", "N", "N", "N", "N", "N", "N", "N", "N", "Al", "Al", "Al", "Al", "Al", "Al", "Al", "Al", "Al", "N", "N", "N", "N", "N", "N", "N", "N", "N", "Al", "Al", "Al", "Al", "Al", "Al", "Al", "Al", "Al", "N", "N", "N", "N", "N", "N", "N", "N", "N", "Al", "Al", "Al", "Al", "Al", "Al", "Al", "Al", "Al", "N", "N", "N", "N", "N", "N", "N", "N", "N", "Al", "Al", "Al", "Al", "Al", "Al", "Al", "Al", "Al", "N", "N", "N", "N", "N", "N", "N", "N", "N", "Al", "Al", "Al", "Al", "Al", "Al", "Al", "Al", "Al", "N", "N", "N", "N", "N", "N", "N", "N", "N", "Al", "Al", "Al", "Al", "Al", "Al", "Al", "Al", "Al", "N", "N", "N", "N", "N", "N", "N", "N", "N", "Al", "Al", "Al", "Al", "Al", "Al", "Al", "Al", "Al", "N", "N", "N", "N", "N", "N", "N", "N", "N", "Ni", "Ni", "Ni", "Ni", "Ni", "Ni", "W", "W", "W", "W", "Ni", "Ni", "Ni", "Ni", "Ni", "Ni", "Ni", "Ni", "Ni", "Ni", "Ni", "Ni", "Ni", "Ni", "Ni", "W", "W", "W", "W", "Ni", "Ni", "Ni", "Ni", "Ni", "Ni", "Ni", "Ni", "Ni", "Ni", "Ni", "Ni", "Ni", "Ni", "Ni", "Ni", "W", "W", "W", "W", "Ni", "Ni", "Ni", "Ni", "Ni", "Ni", "Ni", "Ni", "Ni", "Ni", "Ni", "Ni"], "cartesian_positions_angstrom": [[1.245, -9.394, -14.563], [-4.978, -6.738, -14.506], [-1.291, -5.044, -14.34], [-2.798, -10.376, -14.239], [2.344, -7.343, -13.919], [-3.734, -4.689, -13.816], [0.39, -3.346, -13.629], [-1.058, -8.576, -13.635], [-3.626, -8.347, -13.156], [-2.106, -2.965, -13.178], [-6.029, -4.292, -12.716], [-4.517, -2.563, -12.819], [-2.183, -6.53, -12.612], [1.606, -5.253, -12.645], [-0.609, -1.131, -12.551], [0.23, -7.067, -12.22], [-4.602, -6.241, -12.25], [1.654, -9.036, -12.23], [-2.055, -10.035, -11.979], [-0.935, -4.656, -12.009], [3.036, -7.143, -11.684], [-1.551, -2.652, -10.458], [-1.568, -8.01, -10.407], [-6.19, -5.377, -10.37], [-3.119, -5.42, -10.375], [-4.664, -2.717, -10.383], [-4.645, -7.988, -10.231], [0.103, -5.415, -10.132], [-0.072, -0.074, -10.083], [1.502, -8.059, -10.078], [-1.542, -4.477, -9.81], [-1.574, -9.854, -9.775], [-4.642, -4.477, -9.699], [-3.11, -1.825, -9.698], [-0.005, -1.865, -9.658], [-3.078, -7.172, -9.642], [1.584, -4.44, -9.598], [-0.045, -7.188, -9.578], [3.081, -7.135, -9.576], [-1.559, -4.474, -7.807], [-1.55, -9.853, -7.785], [-4.655, -4.481, -7.789], [-3.104, -1.818, -7.764], [0.002, -1.833, -7.747], [-3.096, -7.167, -7.744], [1.571, -4.457, -7.703], [-0.027, -7.18, -7.683], [3.099, -7.15, -7.682], [-7.758, -2.701, -7.215], [-4.669, -2.685, -7.204], [-3.094, -5.367, -7.198], [-1.559, -2.706, -7.186], [-0.009, -5.365, -7.191], [1.549, -8.084, -7.179], [-6.198, -5.363, -7.155], [-1.567, -8.089, -7.157], [-4.651, -8.054, -7.142], [-4.661, -2.692, -5.281], [-3.101, -5.372, -5.278], [-1.555, -2.697, -5.27], [0.008, -0.006, -5.277], [-1.561, -8.078, -5.254], [-0.006, -5.371, -5.266], [-6.205, -5.37, -5.256], [1.552, -8.079, -5.26], [-4.654, -8.061, -5.245], [-1.554, -9.87, -4.687], [-4.652, -4.479, -4.688], [-3.109, -1.799, -4.691], [3.11, -7.178, -4.698], [-3.103, -7.164, -4.682], [-1.553, -4.483, -4.684], [-0.005, -1.793, -4.692], [-0.001, -7.172, -4.697], [1.549, -4.481, -4.687], [-1.553, -9.863, -2.781], [-4.659, -4.483, -2.781], [-3.106, -1.793, -2.781], [3.106, -7.173, -2.781], [-3.106, -7.173, -2.781], [-1.553, -4.483, -2.781], [0.0, -1.793, -2.781], [0.0, -7.173, -2.781], [1.553, -4.483, -2.781], [-4.659, -2.69, -2.193], [-3.106, -5.38, -2.193], [-1.553, -2.69, -2.193], [0.0, 0.0, -2.193], [-1.553, -8.069, -2.193], [0.0, -5.38, -2.193], [-6.212, -5.38, -2.193], [1.553, -8.069, -2.193], [-4.659, -8.069, -2.193], [-4.659, -2.69, -0.294], [-3.106, -5.38, -0.294], [-1.553, -2.69, -0.294], [0.0, 0.0, -0.294], [-1.553, -8.069, -0.294], [0.0, -5.38, -0.294], [-6.212, -5.38, -0.294], [1.553, -8.069, -0.294], [-4.659, -8.069, -0.294], [-1.553, -9.863, 0.294], [-4.659, -4.483, 0.294], [-3.106, -1.793, 0.294], [3.106, -7.173, 0.294], [-3.106, -7.173, 0.294], [-1.553, -4.483, 0.294], [0.0, -1.793, 0.294], [0.0, -7.173, 0.294], [1.553, -4.483, 0.294], [-1.553, -9.863, 2.193], [-4.659, -4.483, 2.193], [-3.106, -1.793, 2.193], [3.106, -7.173, 2.193], [-3.106, -7.173, 2.193], [-1.553, -4.483, 2.193], [0.0, -1.793, 2.193], [0.0, -7.173, 2.193], [1.553, -4.483, 2.193], [-4.659, -2.69, 2.781], [-3.106, -5.38, 2.781], [-1.553, -2.69, 2.781], [0.0, 0.0, 2.781], [-1.553, -8.069, 2.781], [0.0, -5.38, 2.781], [-6.212, -5.38, 2.781], [1.553, -8.069, 2.781], [-4.659, -8.069, 2.781], [-4.661, -2.693, 4.678], [-3.102, -5.376, 4.687], [-1.55, -2.69, 4.681], [-0.001, -0.0, 4.676], [-1.55, -8.07, 4.67], [-0.002, -5.374, 4.674], [-6.211, -5.377, 4.668], [1.555, -8.071, 4.673], [-4.657, -8.074, 4.681], [-1.557, -9.863, 5.275], [-4.668, -4.486, 5.282], [-3.107, -1.794, 5.277], [3.104, -7.184, 5.289], [-3.1, -7.178, 5.26], [-1.545, -4.477, 5.297], [0.004, -1.792, 5.284], [0.003, -7.17, 5.272], [1.55, -4.477, 5.268], [-3.094, -7.178, 7.145], [1.554, -4.472, 7.15], [-1.556, -9.866, 7.163], [0.008, -1.785, 7.174], [-3.115, -1.791, 7.166], [0.002, -7.168, 7.157], [-4.672, -4.49, 7.178], [3.097, -7.193, 7.189], [-1.543, -4.476, 7.205], [3.101, -5.378, 7.707], [-3.112, -5.39, 7.718], [-4.664, -2.687, 7.759], [-1.535, -8.074, 7.762], [-1.547, -2.652, 7.789], [-7.755, -2.697, 7.812], [0.039, -5.385, 7.796], [1.532, -2.7, 7.827], [1.519, -8.079, 7.799], [-4.626, -8.096, 9.563], [-3.116, -5.409, 9.608], [-4.706, -2.707, 9.64], [-1.556, -8.089, 9.652], [-1.542, -2.652, 9.672], [0.049, -5.346, 9.69], [-3.106, -10.745, 9.723], [-6.202, -5.366, 9.744], [1.5, -8.061, 9.692], [-1.537, -4.474, 10.028], [3.065, -7.186, 10.099], [-4.637, -4.485, 10.151], [-3.109, -7.205, 10.122], [-1.548, -9.857, 10.293], [-3.153, -1.793, 10.288], [1.653, -4.483, 10.37], [-0.042, -7.133, 10.393], [0.03, -1.76, 10.457], [-1.85, -4.81, 11.815], [2.756, -6.928, 11.908], [-4.533, -4.25, 12.026], [-2.94, -7.9, 11.915], [-0.86, -2.615, 12.088], [-1.152, -9.671, 12.249], [2.366, -4.66, 12.312], [-0.633, -6.796, 12.346], [-3.315, -2.145, 12.266], [-6.98, -3.67, 12.65], [0.141, -4.468, 13.121], [-1.674, -0.752, 13.337], [-3.31, -6.031, 13.246], [0.508, -8.484, 13.72], [-5.746, -5.485, 13.804], [-3.487, -9.504, 13.633], [-2.343, -3.799, 13.791], [1.439, -6.297, 13.919], [-1.883, -7.887, 14.192], [-4.771, -3.287, 14.218], [-0.322, -2.474, 14.467], [-4.462, -7.495, 14.889], [-1.099, -5.704, 14.781], [-2.863, -1.978, 15.14], [-7.182, -3.026, 15.002], [-0.732, -9.476, 15.664], [2.673, -7.812, 15.501], [-3.587, -5.199, 15.486], [0.914, -4.312, 15.542], [0.285, -7.295, 16.012], [-3.196, -9.109, 16.142], [-1.599, -3.773, 16.171], [-5.988, -4.706, 16.152], [-2.203, -7.004, 16.563], [2.134, -5.913, 16.928], [-4.118, -3.181, 16.863], [-0.727, -1.594, 16.684], [-3.15, -1.046, 17.365], [-6.601, -2.726, 17.44], [-0.375, -5.466, 17.385], [-4.678, -6.508, 17.276], [-0.856, -8.682, 17.962], [3.401, -7.755, 17.991], [-2.817, -5.062, 17.926], [0.641, -3.339, 17.896], [-3.377, -8.304, 18.473], [0.955, -7.101, 18.747], [-5.267, -4.465, 18.643], [-1.862, -2.907, 18.499], [-1.575, -6.733, 19.089], [2.001, -4.992, 19.256], [-4.232, -2.318, 19.255], [-0.027, -1.366, 19.17], [-3.952, -6.228, 19.817], [-0.399, -4.725, 19.72], [-6.616, -2.033, 19.752], [-2.418, -0.857, 19.913], [-0.256, -8.363, 20.466], [-4.45, -9.594, 20.284], [-2.9, -4.214, 20.31], [-6.487, -5.716, 20.411]]}, "structure_relaxed_in_r2scan": {"lattice_angstrom": [[-7.765, -2.69, 0.0], [4.659, -8.069, 0.0], [-3.942, 1.34, 35.421]], "species": ["Ni", "Ni", "Ni", "Ni", "W", "W", "W", "W", "Ni", "Ni", "Ni", "Ni", "Ni", "Ni", "Ni", "Ni", "Ni", "Ni", "Ni", "Ni", "Ni", "Al", "Al", "Al", "Al", "Al", "Al", "Al", "Al", "Al", "N", "N", "N", "N", "N", "N", "N", "N", "N", "Al", "Al", "Al", "Al", "Al", "Al", "Al", "Al", "Al", "N", "N", "N", "N", "N", "N", "N", "N", "N", "Al", "Al", "Al", "Al", "Al", "Al", "Al", "Al", "Al", "N", "N", "N", "N", "N", "N", "N", "N", "N", "Al", "Al", "Al", "Al", "Al", "Al", "Al", "Al", "Al", "N", "N", "N", "N", "N", "N", "N", "N", "N", "Al", "Al", "Al", "Al", "Al", "Al", "Al", "Al", "Al", "N", "N", "N", "N", "N", "N", "N", "N", "N", "Al", "Al", "Al", "Al", "Al", "Al", "Al", "Al", "Al", "N", "N", "N", "N", "N", "N", "N", "N", "N", "Al", "Al", "Al", "Al", "Al", "Al", "Al", "Al", "Al", "N", "N", "N", "N", "N", "N", "N", "N", "N", "Al", "Al", "Al", "Al", "Al", "Al", "Al", "Al", "Al", "N", "N", "N", "N", "N", "N", "N", "N", "N", "Al", "Al", "Al", "Al", "Al", "Al", "Al", "Al", "Al", "N", "N", "N", "N", "N", "N", "N", "N", "N", "Ni", "Ni", "Ni", "Ni", "Ni", "Ni", "W", "W", "W", "W", "Ni", "Ni", "Ni", "Ni", "Ni", "Ni", "Ni", "Ni", "Ni", "Ni", "Ni", "Ni", "Ni", "Ni", "Ni", "W", "W", "W", "W", "Ni", "Ni", "Ni", "Ni", "Ni", "Ni", "Ni", "Ni", "Ni", "Ni", "Ni", "Ni", "Ni", "Ni", "Ni", "Ni", "W", "W", "W", "W", "Ni", "Ni", "Ni", "Ni", "Ni", "Ni", "Ni", "Ni", "Ni", "Ni", "Ni", "Ni"], "cartesian_positions_angstrom": [[1.164, -9.38, -14.606], [-5.066, -6.721, -14.55], [-1.475, -4.982, -14.48], [-3.072, -10.33, -14.449], [2.178, -7.284, -13.971], [-3.863, -4.664, -13.855], [0.277, -3.348, -13.729], [-1.156, -8.564, -13.712], [-3.714, -8.319, -13.218], [-2.209, -2.974, -13.18], [-6.099, -4.356, -12.683], [-4.618, -2.557, -12.826], [-2.25, -6.501, -12.666], [1.52, -5.222, -12.668], [-0.692, -1.158, -12.667], [0.128, -7.064, -12.285], [-4.643, -6.256, -12.276], [1.562, -9.025, -12.286], [-2.221, -10.167, -12.271], [-0.923, -4.682, -12.138], [2.983, -7.161, -11.766], [-1.548, -2.66, -10.45], [-1.553, -8.039, -10.399], [-6.174, -5.37, -10.355], [-3.112, -5.429, -10.392], [-4.671, -2.699, -10.372], [-4.644, -8.001, -10.268], [0.093, -5.405, -10.189], [-0.016, -0.047, -10.169], [1.508, -8.07, -10.111], [-1.547, -4.478, -9.774], [-1.546, -9.844, -9.7], [-4.626, -4.469, -9.689], [-3.104, -1.831, -9.682], [0.004, -1.843, -9.67], [-3.076, -7.188, -9.648], [1.585, -4.444, -9.608], [-0.03, -7.178, -9.583], [3.102, -7.146, -9.614], [-1.554, -4.477, -7.826], [-1.539, -9.853, -7.783], [-4.644, -4.479, -7.796], [-3.098, -1.819, -7.775], [0.007, -1.82, -7.773], [-3.09, -7.173, -7.764], [1.573, -4.462, -7.729], [-0.017, -7.176, -7.709], [3.113, -7.156, -7.726], [-7.754, -2.698, -7.191], [-4.656, -2.689, -7.176], [-3.09, -5.374, -7.186], [-1.548, -2.703, -7.178], [-0.002, -5.364, -7.179], [1.559, -8.081, -7.175], [-6.195, -5.364, -7.158], [-1.557, -8.08, -7.143], [-4.647, -8.06, -7.146], [-4.656, -2.692, -5.278], [-3.099, -5.375, -5.283], [-1.55, -2.696, -5.278], [0.008, -0.005, -5.281], [-1.555, -8.075, -5.258], [-0.003, -5.371, -5.274], [-6.203, -5.371, -5.268], [1.558, -8.076, -5.27], [-4.653, -8.064, -5.258], [-1.551, -9.868, -4.676], [-4.65, -4.481, -4.678], [-3.102, -1.796, -4.681], [3.112, -7.176, -4.684], [-3.102, -7.166, -4.674], [-1.551, -4.482, -4.676], [0.001, -1.794, -4.682], [0.005, -7.171, -4.685], [1.554, -4.48, -4.679], [-1.553, -9.863, -2.781], [-4.659, -4.483, -2.781], [-3.106, -1.793, -2.781], [3.106, -7.173, -2.781], [-3.106, -7.173, -2.781], [-1.553, -4.483, -2.781], [0.0, -1.793, -2.781], [0.0, -7.173, -2.781], [1.553, -4.483, -2.781], [-4.659, -2.69, -2.193], [-3.106, -5.38, -2.193], [-1.553, -2.69, -2.193], [0.0, 0.0, -2.193], [-1.553, -8.069, -2.193], [0.0, -5.38, -2.193], [-6.212, -5.38, -2.193], [1.553, -8.069, -2.193], [-4.659, -8.069, -2.193], [-4.659, -2.69, -0.294], [-3.106, -5.38, -0.294], [-1.553, -2.69, -0.294], [0.0, 0.0, -0.294], [-1.553, -8.069, -0.294], [0.0, -5.38, -0.294], [-6.212, -5.38, -0.294], [1.553, -8.069, -0.294], [-4.659, -8.069, -0.294], [-1.553, -9.863, 0.294], [-4.659, -4.483, 0.294], [-3.106, -1.793, 0.294], [3.106, -7.173, 0.294], [-3.106, -7.173, 0.294], [-1.553, -4.483, 0.294], [0.0, -1.793, 0.294], [0.0, -7.173, 0.294], [1.553, -4.483, 0.294], [-1.553, -9.863, 2.193], [-4.659, -4.483, 2.193], [-3.106, -1.793, 2.193], [3.106, -7.173, 2.193], [-3.106, -7.173, 2.193], [-1.553, -4.483, 2.193], [0.0, -1.793, 2.193], [0.0, -7.173, 2.193], [1.553, -4.483, 2.193], [-4.659, -2.69, 2.781], [-3.106, -5.38, 2.781], [-1.553, -2.69, 2.781], [0.0, 0.0, 2.781], [-1.553, -8.069, 2.781], [0.0, -5.38, 2.781], [-6.212, -5.38, 2.781], [1.553, -8.069, 2.781], [-4.659, -8.069, 2.781], [-4.657, -2.698, 4.684], [-3.098, -5.381, 4.696], [-1.547, -2.695, 4.686], [0.001, -0.006, 4.682], [-1.545, -8.075, 4.676], [0.002, -5.378, 4.679], [-6.208, -5.381, 4.675], [1.558, -8.076, 4.68], [-4.652, -8.08, 4.69], [-1.552, -9.869, 5.265], [-4.663, -4.49, 5.276], [-3.102, -1.8, 5.271], [3.108, -7.191, 5.284], [-3.093, -7.183, 5.255], [-1.54, -4.48, 5.293], [0.007, -1.798, 5.277], [0.008, -7.172, 5.262], [1.556, -4.481, 5.257], [-3.082, -7.188, 7.153], [1.563, -4.484, 7.148], [-1.543, -9.876, 7.163], [0.014, -1.796, 7.177], [-3.11, -1.8, 7.171], [0.012, -7.176, 7.157], [-4.661, -4.498, 7.186], [3.105, -7.205, 7.2], [-1.531, -4.482, 7.214], [3.11, -5.386, 7.686], [-3.097, -5.396, 7.705], [-4.656, -2.697, 7.752], [-1.52, -8.087, 7.744], [-1.543, -2.66, 7.789], [-7.74, -2.709, 7.79], [0.047, -5.393, 7.782], [1.54, -2.71, 7.803], [1.526, -8.092, 7.782], [-4.614, -8.108, 9.557], [-3.093, -5.421, 9.603], [-4.702, -2.715, 9.654], [-1.53, -8.107, 9.65], [-1.551, -2.659, 9.691], [0.07, -5.347, 9.697], [-3.093, -10.752, 9.718], [-6.18, -5.389, 9.73], [1.503, -8.076, 9.697], [-1.523, -4.482, 10.041], [3.07, -7.203, 10.052], [-4.62, -4.497, 10.119], [-3.085, -7.223, 10.065], [-1.541, -9.871, 10.286], [-3.161, -1.801, 10.291], [1.678, -4.49, 10.336], [-0.028, -7.137, 10.356], [0.056, -1.777, 10.454], [-1.826, -4.904, 11.83], [2.852, -6.928, 11.874], [-4.432, -4.336, 12.002], [-2.889, -7.849, 11.873], [-0.904, -2.651, 12.082], [-1.224, -9.692, 12.342], [2.402, -4.672, 12.29], [-0.525, -6.82, 12.328], [-3.356, -2.117, 12.29], [-6.903, -3.824, 12.541], [0.185, -4.44, 13.09], [-1.604, -0.708, 13.292], [-3.304, -6.079, 13.282], [0.575, -8.421, 13.722], [-5.698, -5.508, 13.793], [-3.701, -9.242, 13.735], [-2.355, -3.774, 13.742], [1.486, -6.244, 13.912], [-1.827, -7.895, 14.155], [-4.785, -3.29, 14.153], [-0.304, -2.443, 14.407], [-4.492, -7.404, 14.978], [-1.103, -5.674, 14.709], [-2.848, -1.964, 15.102], [-7.195, -2.913, 14.793], [-0.699, -9.493, 15.606], [2.688, -7.784, 15.493], [-3.585, -5.132, 15.471], [0.879, -4.279, 15.534], [0.257, -7.274, 15.951], [-3.157, -9.072, 16.167], [-1.586, -3.735, 16.159], [-6.029, -4.643, 16.055], [-2.253, -6.922, 16.532], [2.125, -5.889, 16.898], [-4.125, -3.171, 16.84], [-0.731, -1.538, 16.624], [-3.215, -1.01, 17.302], [-6.625, -2.723, 17.382], [-0.402, -5.455, 17.35], [-4.741, -6.432, 17.257], [-0.976, -8.639, 17.873], [3.381, -7.726, 17.994], [-2.834, -5.015, 17.938], [0.557, -3.288, 17.835], [-3.472, -8.229, 18.457], [0.894, -7.117, 18.652], [-5.331, -4.438, 18.591], [-1.936, -2.823, 18.46], [-1.605, -6.699, 19.094], [1.861, -4.944, 19.17], [-4.348, -2.256, 19.164], [-0.067, -1.334, 19.166], [-4.052, -6.186, 19.782], [-0.568, -4.615, 19.66], [-6.789, -1.94, 19.696], [-2.497, -0.81, 19.892], [-0.374, -8.377, 20.402], [-4.636, -9.494, 20.304], [-3.073, -4.115, 20.306], [-6.573, -5.704, 20.379]]}}], "run_times": ["structure search with the learned potential PET-MAD, 2 runs (244 to 247 atoms): 1,097 to 2,134 s each on 16 vCPUs (AMD EPYC).", "r²SCAN relaxation in our DFT code, 2 runs (244 to 247 atoms): 386 to 527 s each on 16 vCPUs (AMD EPYC).", "r²SCAN single point in our DFT code (247 atoms): 3,996 s on 16 vCPUs (AMD EPYC).", "r²SCAN single point in our DFT code (244 atoms): 427 s on 16 vCPUs (Intel Xeon)."]}